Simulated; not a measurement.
{"formula": "CuCo5Se8", "space_group": "F-43m", "property": "magnetic moments under pressure", "method": {"name": "r²SCAN, from cells of slightly less and more volume with the shape and atoms relaxed, at 0 K", "program": "dft", "known_error": "In our tests of r²SCAN on three strongly magnetic metals, the net moment's fall with pressure was within 12% of the measured one in two of them, but three times too small in YFe₂, and in 29 crystals whose d ln m/d ln V was 1 or more, another meta-GGA found no magnetic order in half, and typically differed by a factor of two in the rest."}, "notes": ["The remaining notes are on the crystal's structure and ground state.", "Without a U, r²SCAN can turn an insulating sulfide or selenide with moments into a metal, as r²SCAN did GaV₄S₈ in our tests, though most such metals had no gap in HSE06 either.", "r²SCAN can give a metal moments that are too large, or that the real one lacks, and can choose the wrong order."], "caution": "The crystal's structure or ground state is in some doubt; see the notes after the results.", "structure": {"cell": {"a": 9.963}, "sites": [["Cu", "4a", 0, 0, 0], ["Co", "4c", 0.25, 0.25, 0.25], ["Co", "16e", 0.6259, 0.6259, 0.6259], ["Se", "16e", 0.3861, 0.3861, 0.3861], ["Se", "16e", 0.8627, 0.8627, 0.8627]], "relaxed_in": "r²SCAN", "starting_structure": "a calculated one, made by putting other elements into a structure from the Materials Project or the Crystallography Open Database and relaxing it with the learned potential PET-OMat"}, "values": {"log_moment_slope_with_log_volume": 1.64, "hydrostatic_bulk_modulus_GPa": 96.4}, "ground_state": {"method": "r²SCAN", "program": "dft", "energy_above_hull_meV_per_atom": 0, "magnetic_order": "ferromagnetic"}, "notes_on_the_results": {"notes": ["With 2% less and more volume (steps of 0.02 in ln V), and the shape and atoms relaxed, in the same magnetic order, the pressure changes by +2.02 and −1.84 GPa, which is a bulk modulus of 96.4 GPa.", "The integral of the spin density's size, which is 0.20 μB per atom, changes by −3.30% when squeezed and by +3.27% when stretched, so d ln m/d ln V is 1.64. The net moment doesn't change.", "The remaining notes are on the crystal's structure and ground state.", "The Co ions lie on a symmetry axis and, by a rough count from the net moment, may have their d level partly filled. Uniform strains that split it led to no clearly lower state, but no run started from a Jahn–Teller distortion that alternates from ion to ion. So r²SCAN could have missed a gap that needs such a distortion, or an order of the orbitals or charges."]}, "run_times": {"this_property": ["r²SCAN relaxation in a fixed cell, 3 runs (14 atoms, 7×7×7 k-mesh, spin-polarised): from 28 s (2 steps) to 30 s (3 steps) on 16 vCPUs (AMD EPYC), summing to 86 s."]}}